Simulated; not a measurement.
{"formula": "SrAu8Bi3", "space_group": "R3m", "property": "electric field gradients and quadrupole couplings", "method": {"name": "r²SCAN", "program": "dft", "known_error": "These runs use's own PAW data, which differ from the ground state's."}, "notes": ["Spin–orbit coupling is left out, which can move the gradients at and beside Au and Bi. In our tests it moved some heavy elements' by next to nothing, and Bi's in Bi₂Se₃ by over half."], "caution": "Some of these results are doubtful; see the notes after them.", "structure": {"cell": {"a": 5.697, "c": 28.08}, "sites": [["Sr", "3a", 0, 0, 0], ["Au", "3a", 0, 0, 0.1901], ["Au", "3a", 0, 0, 0.6885], ["Au", "9b", 0.1662, 0.8338, 0.273], ["Au", "9b", 0.1675, 0.8325, 0.7719], ["Bi", "3a", 0, 0, 0.3869], ["Bi", "3a", 0, 0, 0.5044], ["Bi", "3a", 0, 0, 0.8697]], "relaxed_in": "r²SCAN", "starting_structure": "a calculated one from the Alexandria database"}, "values": {"sites": {"Sr": {"Vzz_1e21_V_per_m2": -0.4, "asymmetry": 0.0, "isotope": "87Sr", "quadrupole_coupling_size_MHz": 2.96, "highest_NQR_line_MHz": 0.493}, "Au1": {"Vzz_1e21_V_per_m2": -22.8, "asymmetry": 0.0, "isotope": "197Au", "quadrupole_coupling_size_MHz": 302, "highest_NQR_line_MHz": 151}, "Au2": {"Vzz_1e21_V_per_m2": -26.3, "asymmetry": 0.0, "isotope": "197Au", "quadrupole_coupling_size_MHz": 348, "highest_NQR_line_MHz": 174}, "Au3": {"Vzz_1e21_V_per_m2": -26.7, "asymmetry": 0.24, "isotope": "197Au", "quadrupole_coupling_size_MHz": 354, "highest_NQR_line_MHz": 179}, "Au4": {"Vzz_1e21_V_per_m2": -21.8, "asymmetry": 0.17, "isotope": "197Au", "quadrupole_coupling_size_MHz": 289, "highest_NQR_line_MHz": 145}, "Bi1": {"Vzz_1e21_V_per_m2": 13.0, "asymmetry": 0.0, "Vzz_axis": "along c (towards a neighbouring Bi)", "isotope": "209Bi", "quadrupole_coupling_size_MHz": 133, "highest_NQR_line_MHz": 22.1}, "Bi2": {"Vzz_1e21_V_per_m2": -4.29, "asymmetry": 0.0, "Vzz_axis": "along c (towards a neighbouring Bi)", "isotope": "209Bi", "quadrupole_coupling_size_MHz": 43.8, "highest_NQR_line_MHz": 7.3}, "Bi3": {"Vzz_1e21_V_per_m2": -29.2, "asymmetry": 0.0, "Vzz_axis": "along c", "isotope": "209Bi", "quadrupole_coupling_size_MHz": 298, "highest_NQR_line_MHz": 49.7}}}, "ground_state": {"method": "r²SCAN", "program": "dft", "energy_above_hull_meV_per_atom": 37, "magnetic_order": "none"}, "notes_on_the_results": {"notes": ["The gradients are for atoms at rest. Vzz is the tensor's principal value of largest size. A coupling is the size of eQVzz/h, for the isotope's tabulated quadrupole moment Q (Stone, IAEA, INDC(NDS)-0833, 2021, and for Bi arXiv:2503.19488). A site's number counts its element's sites in the structure's order.", "At Bi2, a coarser mesh of k-points changes the gradient by 21%.", "By Löwdin's projections in the DFT code, Bi1's p orbital along the axis of Vzz holds 1.03 electrons, and the two across it 1.15 each on average; Bi2's p orbital along the axis of Vzz holds 1.04 electrons, and the two across it 1.02 each on average; Bi3's p orbital along the axis of Vzz holds 1.23 electrons, and the two across it 1.05 each on average. These counts move charge from anions to cations, so they compare only between sites with like neighbours, and to about 0.03 electron. In our tests an imbalance of under 0.2 electron followed the gradient poorly.", "The gradient at Au1, Au2, Au3 and Au4 is less sure than the known error says. Those of linear gold(I) were 11 to 38% too small, and those of square-planar gold(III) up to 1.9 mm/s off, most of all where the measured one is near zero.", "At Sr, Au1, Au2, Au3 and Au4, a coarser mesh of k-points may change the gradient by up to a quarter, or by 0.04 × 10²¹ V/m² where it is small."]}, "run_times": {"this_property": ["r²SCAN single point with electric field gradients (12 atoms, 864 k-points): 71 s on 4 vCPUs (Intel Xeon).", "r²SCAN single point with electric field gradients on a coarser k-mesh as a check (12 atoms, 392 k-points): 47 s on 4 vCPUs (Intel Xeon).", "r²SCAN single point (12 atoms, 392 k-points): 67 s on 4 vCPUs (AMD EPYC).", "Together these used 12 vCPU-minutes."]}}